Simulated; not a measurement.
{"formula": "Ba5P2O2", "space_group": "Fmmm", "property": "phonon spectrum", "method": {"name": "harmonic phonons by finite displacements in r²SCAN+rVV10", "program": "The DFT code for the forces and phonopy 4.13 for the interpolation, with our own scripts for the force constants and sums", "known_error": "In our tests of r²SCAN on insulators without moments, the highest optical frequency at Γ, without any longitudinal shift, was typically 1.3% from the measured one (91 crystals) and the entropy at 298 K 1.2% (62), with nine in ten within about 6 and 4%, but one soft polar mode was 30% too low."}, "notes": ["The force constants are from frozen waves at 5 distinct wavevectors, on a superlattice that is at least 14 Å across.", "The LO–TO splitting is from Born charges and ε∞ found by perturbation theory with r²SCAN.", "The sums over the modes are given whether or not the crystal survives to each temperature, and leave out anharmonicity and thermal expansion.", "An instability between the calculated wavevectors could be missed, as could a weak one to a uniform strain.", "The Debye temperature is that of a Debye spectrum with the same mean frequency, and can lie far from the usual one, which rests on the sound waves.", "Wavevectors q are in the reciprocal axes of the conventional cell."], "caution": "Some of these results are doubtful; see the notes after them.", "structure": {"cell": {"a": 10.27, "b": 10.422, "c": 20.815}, "sites": [["Ba", "8f", 0.25, 0.25, 0.25], ["Ba", "8h", 0, 0.1746, 0], ["Ba", "8i", 0, 0, 0.2335], ["Ba", "16n", 0.2157, 0, 0.3905], ["P", "16m", 0, 0.2288, 0.3559], ["O", "8d", 0.25, 0, 0.25], ["O", "8g", 0.1763, 0, 0]], "relaxed_in": "r²SCAN+rVV10", "starting_structure": "a calculated one from the Alexandria database"}, "values": {"has_imaginary_modes": false, "highest_frequency_cm-1": 390, "optical_frequencies_at_gamma_cm-1": [12, 28, 46, 48, 51, 55, 58, 60, 60, 71, 72, 78, 78, 79, 79, 80, 85, 87, 101, 102, 107, 110, 110, 111, 116, 119, 129, 130, 131, 141, 143, 147, 150, 160, 165, 166, 173, 197, 199, 203, 220, 238, 247, 248, 273, 289, 301, 315, 343, 383, 388], "frequencies_at_zone_boundary_cm-1": {"q = (0, 0, 1)": [12, 25, 26, 37, 39, 43, 48, 50, 51, 53, 60, 63, 67, 74, 76, 77, 78, 81, 84, 87, 88, 98, 98, 105, 111, 116, 117, 119, 119, 123, 127, 141, 142, 142, 144, 147, 152, 165, 176, 181, 199, 203, 220, 238, 247, 249, 249, 264, 289, 303, 321, 372, 383, 388], "q = (0, 1, 0)": [17, 23, 35, 40, 43, 47, 49, 49, 53, 56, 57, 62, 66, 66, 69, 74, 74, 75, 78, 83, 85, 92, 95, 97, 102, 104, 107, 123, 127, 138, 138, 140, 142, 148, 152, 159, 172, 181, 186, 194, 196, 208, 211, 218, 223, 262, 264, 285, 316, 317, 324, 325, 384, 386], "q = (1/2, 1/2, 1/2)": [18, 22, 36, 37, 40, 42, 43, 51, 53, 55, 60, 64, 66, 72, 74, 79, 80, 84, 87, 87, 91, 94, 94, 102, 104, 106, 111, 116, 131, 137, 145, 146, 146, 147, 147, 150, 165, 172, 174, 179, 198, 209, 212, 215, 227, 272, 311, 312, 320, 322, 325, 326, 355, 355], "q = (1, 0, 0)": [28, 28, 32, 32, 42, 45, 49, 49, 50, 51, 65, 66, 67, 67, 69, 70, 71, 72, 82, 82, 92, 93, 97, 100, 102, 102, 112, 116, 116, 139, 140, 143, 146, 148, 150, 157, 174, 183, 190, 194, 200, 203, 212, 218, 222, 262, 264, 278, 316, 321, 322, 327, 382, 390]}, "dispersion_cm-1": {"(ζ, 0, 0)": {"ζ = 0": [0, 0, 0, 12, 28, 46, 48, 51, 55, 58, 60, 60, 71, 72, 78, 78, 79, 79, 80, 85, 87, 101, 106, 107, 110, 110, 111, 116, 119, 129, 130, 141, 142, 143, 147, 160, 165, 166, 173, 194, 197, 199, 203, 220, 238, 247, 256, 289, 301, 315, 334, 343, 383, 388], "ζ = 1/2*": [4, 28, 32, 38, 39, 39, 49, 54, 55, 56, 58, 61, 65, 69, 70, 72, 76, 77, 81, 88, 95, 97, 98, 103, 106, 108, 109, 118, 124, 135, 137, 146, 147, 149, 156, 157, 163, 171, 174, 198, 199, 203, 207, 218, 224, 260, 281, 303, 314, 315, 329, 343, 357, 386], "ζ = 1": [28, 28, 32, 32, 42, 45, 49, 49, 50, 51, 65, 66, 67, 67, 69, 70, 71, 72, 82, 82, 92, 93, 97, 100, 102, 102, 112, 116, 116, 139, 140, 143, 146, 148, 150, 157, 174, 183, 190, 194, 200, 203, 212, 218, 222, 262, 264, 278, 316, 321, 322, 327, 382, 390]}, "(0, ζ, 0)": {"ζ = 0": [0, 0, 0, 12, 28, 46, 48, 51, 55, 58, 60, 60, 71, 72, 78, 78, 79, 79, 80, 85, 87, 101, 102, 107, 110, 110, 112, 116, 119, 130, 131, 141, 143, 147, 150, 160, 165, 166, 173, 175, 197, 203, 209, 220, 238, 248, 273, 273, 301, 315, 327, 343, 383, 388], "ζ = 1/2*": [9, 29, 34, 36, 39, 44, 51, 53, 54, 57, 59, 60, 63, 65, 68, 76, 78, 78, 87, 89, 90, 93, 95, 98, 106, 106, 107, 122, 125, 134, 140, 141, 142, 152, 156, 157, 163, 170, 178, 182, 197, 207, 218, 219, 219, 256, 278, 306, 312, 313, 334, 335, 348, 387], "ζ = 1": [17, 23, 35, 40, 43, 47, 49, 49, 53, 56, 57, 62, 66, 66, 69, 74, 74, 75, 78, 83, 85, 92, 95, 97, 102, 104, 107, 123, 127, 138, 138, 140, 142, 148, 152, 159, 172, 181, 186, 194, 196, 208, 211, 218, 223, 262, 264, 285, 316, 317, 324, 325, 384, 386]}, "(0, 0, ζ)": {"ζ = 0": [0, 0, 0, 12, 28, 46, 48, 51, 55, 58, 60, 69, 71, 72, 78, 78, 79, 80, 85, 87, 87, 101, 102, 107, 110, 111, 114, 116, 124, 129, 130, 131, 141, 143, 147, 150, 160, 165, 173, 174, 199, 203, 220, 238, 247, 248, 252, 273, 289, 301, 315, 372, 383, 388], "ζ = 1/2*": [12, 15, 16, 30, 33, 43, 45, 50, 55, 59, 60, 61, 70, 74, 78, 78, 81, 82, 83, 85, 86, 100, 104, 105, 109, 111, 115, 116, 123, 128, 128, 137, 141, 144, 146, 147, 156, 165, 175, 178, 199, 203, 220, 238, 247, 249, 250, 268, 289, 302, 318, 372, 383, 388], "ζ = 1": [12, 25, 26, 37, 39, 43, 48, 50, 51, 53, 60, 63, 67, 74, 76, 77, 78, 81, 84, 87, 88, 98, 98, 105, 111, 116, 117, 119, 119, 123, 127, 141, 142, 142, 144, 147, 152, 165, 176, 181, 199, 203, 220, 238, 247, 249, 249, 264, 289, 303, 321, 372, 383, 388]}}, "density_of_states": {"bin_width_cm-1": 20, "percent_of_modes": [2, 7, 12, 12, 11, 9, 5, 10, 6, 3, 5, 2, 0, 3, 2, 5, 3, 2, 2, 1]}, "mean_frequency_cm-1": 143, "mean_frequency_by_element_cm-1": {"Ba": 84, "P": 171, "O": 263}, "debye_temperature_of_the_mean_frequency_K": 275, "widest_gap_cm-1": 0, "zero_point_energy_meV_per_atom": 26.6, "vibrational_free_energy_meV_per_atom": {"50 K": 25, "100 K": 18, "200 K": -8, "298 K": -45, "600 K": -202, "1000 K": -470}, "vibrational_entropy_J_per_K_mol_atoms": {"50 K": 7.8, "100 K": 17.7, "200 K": 31.7, "298 K": 40.9, "600 K": 57.8, "1000 K": 70.4}, "isochoric_heat_capacity_J_per_K_mol_atoms": {"50 K": 10.8, "100 K": 17.6, "200 K": 22.3, "298 K": 23.6, "600 K": 24.6, "1000 K": 24.8}, "isochoric_specific_heat_at_298_K_J_per_g_K": 0.272, "mean_on_site_force_constant_N_per_m": {"Ba": 75, "P": 58, "O": 74}, "rms_displacement_along_one_axis_at_298_K_Å": null, "rms_displacement_along_one_axis_at_0_K_Å": null, "rms_displacement_by_axis_at_298_K_Å": null}, "ground_state": {"method": "r²SCAN+rVV10", "program": "dft", "energy_above_hull_meV_per_atom": 30, "magnetic_order": "none"}, "notes_on_the_results": {"notes": ["No mode is imaginary at the wavevectors that were calculated. Between them the interpolation dips to 5i cm⁻¹ in a few modes, which is probably its own error. Calculated directly at q = (2/5, 0, 0), where it gave 5i, the lowest mode is 2 cm⁻¹.", "The optical frequencies at Γ are without the shift of the longitudinal modes, which takes none above the highest.", "The zone's boundary is listed only where a wave doubles the cell. The softest mode there has 100% of its kinetic energy on Ba. Ba moves furthest.", "The spectrum has no gap wider than 6 cm⁻¹.", "The displacements are unsettled and may be far off, and the sums at 50 to 200 K are less sure than the rest, since they rest on the longest waves, which the interpolation makes too soft.", "The dispersion's lines are in the reciprocal axes of the conventional cell, and run from Γ up to the wave that doubles the primitive cell. A point with * is interpolated, which is least sure for the lowest branches, and can make a real mode imaginary. At ζ = 0 the longitudinal modes have their shift for that direction. Here the interpolation may well make the lowest modes too soft.", "The remaining notes are on the crystal's structure and ground state.", "Another structure of this formula, one from Alexandria in space group Ima2, lies 10 meV per atom below the crystal.", "At its size, the gap in r²SCAN+rVV10 is typically 20 to 40% too narrow, by our tests, and can be under half the real one."]}, "run_times": {"this_property": ["r²SCAN+rVV10 single point, 87 runs: from 13 s (18 atoms, 96 k-points) to 2.9 min (90 atoms, 20 k-points) on 16 vCPUs, summing to 76 min.", "r²SCAN DFPT permittivity and Born charges with their ground state (18 atoms, 45 k-points, further k-points of its own for the field's response): 56 s on 16 vCPUs (AMD EPYC).", "phonopy, phonon spectrum and thermal properties from given force constants (18 atoms): 4 s on 4 vCPUs (AMD EPYC).", "phonopy, phonon density of states from given force constants (18 atoms): 2 s on 4 vCPUs (AMD EPYC).", "phonopy, phonon dispersion from given force constants (18 atoms): 1 s on 4 vCPUs (AMD EPYC).", "Together these used 21 vCPU-hours."]}}